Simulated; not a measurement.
{"formula": "Cu2MgRh4S8", "space_group": "R-3m", "property": "effective masses", "method": {"name": "r²SCAN without spin–orbit coupling or phonons, as the bare bands' conductivity masses, averaged over each edge's carriers at 300 K", "program": "The DFT code and BoltzTraP2 26.3.1", "known_error": "We have no test on the edges of a gap that may lie between d levels, whose masses depend strongly on the functional."}, "notes": ["A carrier's mass is the harmonic mean over directions.", "The distance to the next band is the least at one k-point, among the states within 0.1 eV of the edge.", "Coordinates of k are in the reciprocal axes of the conventional cell.", "The remaining notes are on the crystal's structure and ground state.", "r²SCAN puts Cu's and Ag's filled d levels too high, so such a compound's gap is typically 0.6 to 1.1 eV too narrow, and can close."], "caution": "Some of these results are doubtful; see the notes after them.", "values": {"electron_mass_mₑ": 0.61, "electron_masses_by_direction_mₑ": {"in the ab plane": 0.63, "along c": 0.57}, "electron_density_of_states_mass_mₑ": 1.3, "effective_density_of_conduction_states_at_300_K_per_cm3": 3.9e+19, "conduction_bottom_at": "zone-boundary point k = (0, 0.5, 1)", "distance_to_the_next_conduction_band_eV": 0.5, "hole_mass_mₑ": 2.0, "hole_masses_by_direction_mₑ": {"in the ab plane": 1.5, "along c": 6.4}, "hole_density_of_states_mass_mₑ": 7.4, "effective_density_of_valence_states_at_300_K_per_cm3": 5e+20, "valence_top_at": "near k = (0.25, 0.38, 1)", "distance_to_the_next_valence_band_eV": 0.05}, "structure": {"cell": {"a": 6.958, "c": 17.733}, "sites": [["Cu", "6c", 0, 0, 0.1402], ["Mg", "3a", 0, 0, 0], ["Rh", "3b", 0, 0, 0.5], ["Rh", "9e", 0.5, 0, 0], ["S", "6c", 0, 0, 0.2643], ["S", "18h", 0.1533, 0.8467, 0.5861]], "relaxed_in": "r²SCAN", "starting_structure": "a calculated one from the Materials Project"}, "ground_state": {"method": "r²SCAN", "program": "dft", "energy_above_hull_meV_per_atom": 59, "magnetic_order": "none"}, "notes_on_the_results": {"notes": ["HSE06 puts the valence top near k = (0.25, 0.25, 0), so the holes' masses may differ from these.", "The gap of these bands, 0.34 eV, is well under HSE06's with spin–orbit coupling, 0.98, but HSE06 can overstate the gaps of such compounds, so either may be the nearer.", "The remaining notes are on the crystal's structure and ground state.", "Learned potentials relaxed some other structures of this formula and put them higher, and DFT didn't calculate them, so one may still be lower."]}, "run_times": {"this_property": ["r²SCAN single point with band energies, 3 runs (15 atoms, 98 k-points): from 12 s (bands at 1 k-point) to 16 s (bands at 32 k-points) on 4 vCPUs (AMD EPYC), summing to 41 s.", "r²SCAN single point with band energies, 4 runs (15 atoms, 98 k-points): from 15 s (bands at 259 k-points) to 28 s (bands at 320 k-points) on 16 vCPUs (AMD EPYC), summing to 84 s.", "BoltzTraP2, band interpolation and Boltzmann transport (15 atoms, 4 bands, 463 irreducible k-points): 19 s on 4 vCPUs (AMD EPYC).", "Together these used 26 vCPU-minutes."]}}